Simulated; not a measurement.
{"formula": "Zn4Te3Se", "space_group": "P-43m", "property": "point defect", "of": {"defect": "F on Se's site"}, "method": {"name": "r²SCAN+rVV10 supercell at one k-point, searched from several starting structures in PBEsol, corrected for its size, and set against HSE06's band edges", "program": "VASP 6.6.1, with our DFT code for the band edges and the permittivity, and pydefect 0.10.1 for the correction", "known_error": "Twenty donors' levels were 0.15 eV from measured ones on average, but the seven deeper than 0.1 eV were 0.4 off and the worst 1.4; formation energies were 0.5 eV off for Schottky and Frenkel pairs, nearly all in halides, and a like calculation of neutral oxygen vacancies was 0.8 eV off."}, "notes": ["Charges from +1 to −1 were calculated, in a supercell of 48 atoms whose images lie 10.3 Å apart. There, at one mean-value k-point, away from Γ, VASP relaxed nine defect structures with PBEsol, and then, with r²SCAN+rVV10, the best at each charge that the defect held. A relaxation stops, often at its first step in the second functional, once it is predicted to gain under 4 meV more in the first or 8 meV in the second, and that gain is counted. One that runs out of steps may have up to 50 meV left. The size correction (after Kumagai and Oba) uses a static permittivity of 10.2.", "F₂ is taken as no richer than at 1000 K and 1 bar, and all else is at 0 K.", "Only the nearest neighbours are listed, so longer bonds may be left out.", "The remaining notes are on the crystal's structure and ground state.", "The gap in r²SCAN+rVV10 is typically 20 to 30% too narrow, by our tests.", "With spin–orbit coupling a gap in r²SCAN+rVV10 is usually too narrow, so it needn't be nearer the real one than the gap without."], "structure": {"cell": {"a": 5.974}, "sites": [["Zn", "4e", 0.2406, 0.2406, 0.2406], ["Te", "3c", 0, 0.5, 0.5], ["Se", "1a", 0, 0, 0]], "relaxed_in": "r²SCAN+rVV10", "starting_structure": "an ordered model of a disordered alloy, made by putting other elements into a structure from the Materials Project or the Crystallography Open Database and relaxing it with the learned potential PET-OMat"}, "values": {"host_band_gap_eV": 2.08, "stable_charges": [1, -1], "transition_levels": [{"charges": "+1/-1", "above_valence_band_eV": 1.38, "below_conduction_band_eV": 0.71}], "formation_energy_with_fermi_level_at_valence_band_top_eV": {"+1": 0.56, "0": 2.48, "-1": 3.31}, "formation_energy_with_fermi_level_in_mid_gap_eV": 1.6, "growth_for_these_energies": {"favours_the_defect": "most", "chemical_potentials_from_elements_at_0_K_eV": {"F": -3.93, "Se": -1.66}, "in_equilibrium_with": ["the phases into which the crystal would decompose, in its place", "elemental Zn", "solid ZnTe from the Materials Project", "solid ZnF₂ from the Materials Project"]}}, "ground_state": {"method": "r²SCAN+rVV10", "program": "our DFT code", "energy_above_hull_meV_per_atom": 18, "magnetic_order": "none"}, "notes_on_the_results": {"notes": ["Aligned by the mean electrostatic potential, HSE06's valence-band top lies 0.27 eV below r²SCAN+rVV10's, and its conduction-band bottom 0.24 eV above r²SCAN+rVV10's, whose gap is 1.58 eV with the supercell's settings. These values leave out spin–orbit coupling, which narrows the ground state's gap by 0.24 eV. Unless it is said below, a deep level stays put while those edges move, so its depth changes by that edge's shift.", "The level (+1/−1) takes more than one electron at once (negative U), and there the charge 0 lies 0.54 eV higher.", "At a charge of +1, it has 2 Zn at 2.00 Å, where Se had 4 Zn at 2.49 Å, and lies 0.8 Å off the site, and 2 Zn atoms have moved 0.7 Å away from the defect's site. At a charge of −1, it has 2 Zn at 2.01 Å, where Se had 4 Zn at 2.49 Å, and lies 1.2 Å off the site, and one Zn atom has moved 1.1 Å towards the defect's site.", "These energies put the crystal 18 meV per atom above its competing phases of other formulas, which is within the functional's error, so it is taken as level with them, which narrows the chemical potentials' range or fixes them."]}, "run_times": {"this_property": ["Our DFT code, r²SCAN single point, 2 runs (8 atoms): 5 s (54 k-points) and 8 s (256 k-points) on 4 vCPUs (AMD EPYC 9R45).", "Our DFT code, r²SCAN single point with band energies, 3 runs (8 atoms): from 6 s (5×5×5 k-mesh, bands at 4 k-points) to 14 s (54 k-points, bands at 19 k-points) on 4 vCPUs, summing to 33 s.", "Our DFT code, HSE06 single point with band energies (8 atoms, 54 k-points, bands at 1 k-point): 15 s on 16 vCPUs (AMD EPYC).", "Our DFT code, r²SCAN DFPT Γ-point phonons, permittivity and Born charges with their ground state (8 atoms, 5×5×5 k-mesh, 5×5×5 k-mesh for the density and further k-points of its own for the field's response): 30 s on 16 vCPUs (AMD EPYC).", "pydefect, finite-size charge corrections, 8 runs: 2 to 3 s each on 4 vCPUs (Intel Xeon), summing to 17 s.", "Its runs, timed or not, include those on the perfect crystal, and any on an element, but not those behind its hull of competing phases."]}}